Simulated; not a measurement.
{"series": "A dangling bond takes a halogen from a molecule (the etchant: COF₂; the atom's end groups: none; the atom's bonds to the solid: 3)", "what_changes": "the surface and its site", "about": "These values are gathered from the members' own records, and the series may have further members that aren't given here. A pair of members is compared in the methods that have both. The methods disagree on it if two put it in opposite orders, each by more than any stated margin, and it's otherwise too close to tell if one is within that margin. Signs are counted likewise. A percentage is null where the mean size is within the margin. Agreement between methods doesn't show that they're right.", "quantities": [{"quantity": "the barrier from the lowest earlier minimum on the surface to the saddle, in eV", "methods_and_checks": ["Plane-wave PAW DFT on slabs in VASP 6.6.1, with no zero-point terms. A learned potential proposed the structures, r²SCAN+rVV10 converged them, and any other method is a single point on those. For five abstractions of H from silanes and germane by H or Br atoms in the gas, whose measured activation energies are 0.03 to 0.22 eV, r²SCAN+rVV10 and HSE06-D3(BJ) gave no barrier, and CCSD(T) on r²SCAN+rVV10's paths was 67% too low, so all missed our mark. These checks, and any counts of repeated searches, are from calculations in our DFT code, another code. The quickest 26 of 28 steps that were searched afresh in both codes had the same sort of outcome, though in one a search found only a part of the path. Their r²SCAN+rVV10 barriers and other energies differed by a mean 0.018 eV (under 2%), and by at most 0.05 eV but for two reaction energies (0.13 and 0.28 eV), whose searches probably found different products. The other 2 weren't compared. RPBE has no dispersion term, so can put a state that dispersion binds, as it does a large adsorbed molecule, far too high. The methods' agreement is therefore also counted without it. A value “on a cluster” is a hybrid's on the slab, corrected to the named method on a cluster that is cut from it, and so isn't independent of that hybrid's."], "members": [{"member": "4H-SiC(0001), with one H on each top Si atom; site 1; (*C)₃Si", "note": "Its own record lists a doubt.", "r²SCAN+rVV10": 0.91, "HSE06-D3(BJ)": 1.11, "rev-vdW-DF2": 0.7, "RPBE": 0.9, "ωB97M-V on a cluster": 1.17}, {"member": "Ge(100)-(2×1), with one H on each dimer atom; site 1; (*Ge)₂(*GeH)Ge", "note": "Its own record lists a doubt.", "r²SCAN+rVV10": 1.2, "HSE06-D3(BJ)": 1.48, "rev-vdW-DF2": 1.05, "RPBE": 1.17, "ωB97M-V on a cluster": 1.65}, {"member": "Ge(110), with one H on each top Ge atom; site 1; (*Ge)(*GeH)₂Ge", "note": "Its own record lists a doubt.", "r²SCAN+rVV10": 1.23, "HSE06-D3(BJ)": 1.5, "rev-vdW-DF2": 1.08, "RPBE": 1.24, "ωB97M-V on a cluster": 1.68}, {"member": "Ge(111), with one H on each top Ge atom; site 1; (*Ge)₃Ge", "note": "Its own record lists a doubt.", "r²SCAN+rVV10": 1.19, "HSE06-D3(BJ)": 1.47, "rev-vdW-DF2": 1.06, "RPBE": 1.25, "ωB97M-V on a cluster": 1.63}, {"member": "Si(100)-(2×1), with one Cl on each dimer atom; site 1; (*Si)₂(*SiCl)Si", "note": "Its value was withheld."}, {"member": "Si(100)-(2×1), with one H on each dimer atom; site 1; (*Si)₂(*SiH)Si", "note": "Its own record lists a doubt.", "r²SCAN+rVV10": 1.07, "HSE06-D3(BJ)": 1.36, "rev-vdW-DF2": 0.87, "RPBE": 0.99, "ωB97M-V on a cluster": 1.45}, {"member": "Si(110), with one H on each top Si atom; site 1; (*Si)(*SiH)₂Si", "note": "Its own record lists a doubt.", "r²SCAN+rVV10": 1.11, "HSE06-D3(BJ)": 1.41, "rev-vdW-DF2": 0.91, "RPBE": 1.05, "ωB97M-V on a cluster": 1.5}, {"member": "Si(111), with one H on each top Si atom; site 1; (*Si)₃Si", "note": "Its own record lists a doubt.", "r²SCAN+rVV10": 1.07, "HSE06-D3(BJ)": 1.37, "rev-vdW-DF2": 0.87, "RPBE": 1.01, "ωB97M-V on a cluster": 1.46}, {"member": "Si₀.₅Ge₀.₅(100)-(2×1), with one H on each dimer atom; site 1; (*Ge)₂(*SiH)Ge", "note": "Its own record lists a doubt.", "r²SCAN+rVV10": 1.19, "HSE06-D3(BJ)": 1.46, "rev-vdW-DF2": 1.03, "RPBE": 1.16, "ωB97M-V on a cluster": 1.63}], "agreement": {"margin": 0.03, "all methods but RPBE and ωB97M-V on a cluster": {"on_each_member's_sign": {"agree": 8, "disagree": 0}, "on_each_pair's_order": {"agree": 22, "disagree": 0, "too_close_to_tell": 6}}, "all methods": {"on_each_member's_sign": {"agree": 8, "disagree": 0}, "on_each_pair's_order": {"agree": 22, "disagree": 0, "too_close_to_tell": 6}}, "HSE06-D3(BJ) against r²SCAN+rVV10": {"on_each_member's_sign": {"agree": 8, "disagree": 0}, "on_each_pair's_order": {"agree": 22, "disagree": 0, "too_close_to_tell": 6}, "mean_difference": 0.274, "mean_absolute_difference_as_percent_of_the_mean_size": 24.4, "mean_absolute_difference_in_changes_between_members_as_percent_of_their_mean_size": 27.3}, "rev-vdW-DF2 against r²SCAN+rVV10": {"on_each_member's_sign": {"agree": 8, "disagree": 0}, "on_each_pair's_order": {"agree": 22, "disagree": 0, "too_close_to_tell": 6}, "mean_difference": -0.175, "mean_absolute_difference_as_percent_of_the_mean_size": 15.6, "mean_absolute_difference_in_changes_between_members_as_percent_of_their_mean_size": 30.0}, "RPBE against r²SCAN+rVV10": {"on_each_member's_sign": {"agree": 8, "disagree": 0}, "on_each_pair's_order": {"agree": 22, "disagree": 0, "too_close_to_tell": 6}, "mean_difference": -0.025, "mean_absolute_difference_as_percent_of_the_mean_size": 3.8, "mean_absolute_difference_in_changes_between_members_as_percent_of_their_mean_size": 44.4}, "ωB97M-V on a cluster against r²SCAN+rVV10": {"on_each_member's_sign": {"agree": 8, "disagree": 0}, "on_each_pair's_order": {"agree": 23, "disagree": 0, "too_close_to_tell": 5}, "mean_difference": 0.4, "mean_absolute_difference_as_percent_of_the_mean_size": 35.7, "mean_absolute_difference_in_changes_between_members_as_percent_of_their_mean_size": 56.5}}}, {"quantity": "the largest rise on the whole way from the reactants to the products, any desorption included, in eV", "methods_and_checks": ["Plane-wave PAW DFT on slabs in VASP 6.6.1, with no zero-point terms. A learned potential proposed the structures, r²SCAN+rVV10 converged them, and any other method is a single point on those. For five abstractions of H from silanes and germane by H or Br atoms in the gas, whose measured activation energies are 0.03 to 0.22 eV, r²SCAN+rVV10 and HSE06-D3(BJ) gave no barrier, and CCSD(T) on r²SCAN+rVV10's paths was 67% too low, so all missed our mark. These checks, and any counts of repeated searches, are from calculations in our DFT code, another code. The quickest 26 of 28 steps that were searched afresh in both codes had the same sort of outcome, though in one a search found only a part of the path. Their r²SCAN+rVV10 barriers and other energies differed by a mean 0.018 eV (under 2%), and by at most 0.05 eV but for two reaction energies (0.13 and 0.28 eV), whose searches probably found different products. The other 2 weren't compared. RPBE has no dispersion term, so can put a state that dispersion binds, as it does a large adsorbed molecule, far too high. The methods' agreement is therefore also counted without it. A value “on a cluster” is a hybrid's on the slab, corrected to the named method on a cluster that is cut from it, and so isn't independent of that hybrid's."], "members": [{"member": "4H-SiC(0001), with one H on each top Si atom; site 1; (*C)₃Si", "note": "Its own record lists a doubt.", "r²SCAN+rVV10": 0.91, "HSE06-D3(BJ)": 1.11, "rev-vdW-DF2": 0.7, "RPBE": 0.96, "ωB97M-V on a cluster": 1.17}, {"member": "Ge(100)-(2×1), with one H on each dimer atom; site 1; (*Ge)₂(*GeH)Ge", "note": "Its own record lists a doubt.", "r²SCAN+rVV10": 1.2, "HSE06-D3(BJ)": 1.48, "rev-vdW-DF2": 1.05, "RPBE": 1.35, "ωB97M-V on a cluster": 1.65}, {"member": "Ge(110), with one H on each top Ge atom; site 1; (*Ge)(*GeH)₂Ge", "note": "Its own record lists a doubt.", "r²SCAN+rVV10": 1.23, "HSE06-D3(BJ)": 1.5, "rev-vdW-DF2": 1.08, "RPBE": 1.3, "ωB97M-V on a cluster": 1.68}, {"member": "Ge(111), with one H on each top Ge atom; site 1; (*Ge)₃Ge", "note": "Its own record lists a doubt.", "r²SCAN+rVV10": 1.19, "HSE06-D3(BJ)": 1.47, "rev-vdW-DF2": 1.06, "RPBE": 1.33, "ωB97M-V on a cluster": 1.63}, {"member": "Si(100)-(2×1), with one Cl on each dimer atom; site 1; (*Si)₂(*SiCl)Si", "note": "Its value was withheld."}, {"member": "Si(100)-(2×1), with one H on each dimer atom; site 1; (*Si)₂(*SiH)Si", "note": "Its own record lists a doubt.", "r²SCAN+rVV10": 1.07, "HSE06-D3(BJ)": 1.36, "rev-vdW-DF2": 0.87, "RPBE": 1.15, "ωB97M-V on a cluster": 1.45}, {"member": "Si(110), with one H on each top Si atom; site 1; (*Si)(*SiH)₂Si", "note": "Its own record lists a doubt.", "r²SCAN+rVV10": 1.11, "HSE06-D3(BJ)": 1.41, "rev-vdW-DF2": 0.91, "RPBE": 1.13, "ωB97M-V on a cluster": 1.5}, {"member": "Si(111), with one H on each top Si atom; site 1; (*Si)₃Si", "note": "Its own record lists a doubt.", "r²SCAN+rVV10": 1.07, "HSE06-D3(BJ)": 1.37, "rev-vdW-DF2": 0.87, "RPBE": 1.09, "ωB97M-V on a cluster": 1.46}, {"member": "Si₀.₅Ge₀.₅(100)-(2×1), with one H on each dimer atom; site 1; (*Ge)₂(*SiH)Ge", "note": "Its own record lists a doubt.", "r²SCAN+rVV10": 1.19, "HSE06-D3(BJ)": 1.46, "rev-vdW-DF2": 1.03, "RPBE": 1.34, "ωB97M-V on a cluster": 1.63}], "agreement": {"margin": 0.03, "all methods but RPBE and ωB97M-V on a cluster": {"on_each_member's_sign": {"agree": 8, "disagree": 0}, "on_each_pair's_order": {"agree": 22, "disagree": 0, "too_close_to_tell": 6}}, "all methods": {"on_each_member's_sign": {"agree": 8, "disagree": 0}, "on_each_pair's_order": {"agree": 20, "disagree": 1, "too_close_to_tell": 7}}, "HSE06-D3(BJ) against r²SCAN+rVV10": {"on_each_member's_sign": {"agree": 8, "disagree": 0}, "on_each_pair's_order": {"agree": 22, "disagree": 0, "too_close_to_tell": 6}, "mean_difference": 0.274, "mean_absolute_difference_as_percent_of_the_mean_size": 24.4, "mean_absolute_difference_in_changes_between_members_as_percent_of_their_mean_size": 27.3}, "rev-vdW-DF2 against r²SCAN+rVV10": {"on_each_member's_sign": {"agree": 8, "disagree": 0}, "on_each_pair's_order": {"agree": 22, "disagree": 0, "too_close_to_tell": 6}, "mean_difference": -0.175, "mean_absolute_difference_as_percent_of_the_mean_size": 15.6, "mean_absolute_difference_in_changes_between_members_as_percent_of_their_mean_size": 30.0}, "RPBE against r²SCAN+rVV10": {"on_each_member's_sign": {"agree": 8, "disagree": 0}, "on_each_pair's_order": {"agree": 20, "disagree": 1, "too_close_to_tell": 7}, "mean_difference": 0.085, "mean_absolute_difference_as_percent_of_the_mean_size": 7.6, "mean_absolute_difference_in_changes_between_members_as_percent_of_their_mean_size": 55.3}, "ωB97M-V on a cluster against r²SCAN+rVV10": {"on_each_member's_sign": {"agree": 8, "disagree": 0}, "on_each_pair's_order": {"agree": 23, "disagree": 0, "too_close_to_tell": 5}, "mean_difference": 0.4, "mean_absolute_difference_as_percent_of_the_mean_size": 35.7, "mean_absolute_difference_in_changes_between_members_as_percent_of_their_mean_size": 56.5}}}, {"quantity": "the saddle's energy from the gas, in eV", "methods_and_checks": ["Plane-wave PAW DFT on slabs in VASP 6.6.1, with no zero-point terms. A learned potential proposed the structures, r²SCAN+rVV10 converged them, and any other method is a single point on those. For five abstractions of H from silanes and germane by H or Br atoms in the gas, whose measured activation energies are 0.03 to 0.22 eV, r²SCAN+rVV10 and HSE06-D3(BJ) gave no barrier, and CCSD(T) on r²SCAN+rVV10's paths was 67% too low, so all missed our mark. These checks, and any counts of repeated searches, are from calculations in our DFT code, another code. The quickest 26 of 28 steps that were searched afresh in both codes had the same sort of outcome, though in one a search found only a part of the path. Their r²SCAN+rVV10 barriers and other energies differed by a mean 0.018 eV (under 2%), and by at most 0.05 eV but for two reaction energies (0.13 and 0.28 eV), whose searches probably found different products. The other 2 weren't compared. RPBE has no dispersion term, so can put a state that dispersion binds, as it does a large adsorbed molecule, far too high. The methods' agreement is therefore also counted without it. A value “on a cluster” is a hybrid's on the slab, corrected to the named method on a cluster that is cut from it, and so isn't independent of that hybrid's."], "members": [{"member": "4H-SiC(0001), with one H on each top Si atom; site 1; (*C)₃Si", "note": "Its own record lists a doubt.", "r²SCAN+rVV10": 0.75, "HSE06-D3(BJ)": 0.95, "rev-vdW-DF2": 0.56, "RPBE": 0.96, "ωB97M-V on a cluster": 1.03}, {"member": "Ge(100)-(2×1), with one H on each dimer atom; site 1; (*Ge)₂(*GeH)Ge", "note": "Its own record lists a doubt.", "r²SCAN+rVV10": 0.97, "HSE06-D3(BJ)": 1.25, "rev-vdW-DF2": 0.85, "RPBE": 1.35, "ωB97M-V on a cluster": 1.43}, {"member": "Ge(110), with one H on each top Ge atom; site 1; (*Ge)(*GeH)₂Ge", "note": "Its own record lists a doubt.", "r²SCAN+rVV10": 1.04, "HSE06-D3(BJ)": 1.33, "rev-vdW-DF2": 0.91, "RPBE": 1.3, "ωB97M-V on a cluster": 1.52}, {"member": "Ge(111), with one H on each top Ge atom; site 1; (*Ge)₃Ge", "note": "Its own record lists a doubt.", "r²SCAN+rVV10": 1.0, "HSE06-D3(BJ)": 1.29, "rev-vdW-DF2": 0.88, "RPBE": 1.33, "ωB97M-V on a cluster": 1.46}, {"member": "Si(100)-(2×1), with one Cl on each dimer atom; site 1; (*Si)₂(*SiCl)Si", "note": "Its own record lists a doubt.", "r²SCAN+rVV10": 0.9, "HSE06-D3(BJ)": 1.21, "rev-vdW-DF2": 0.71, "RPBE": 1.08, "ωB97M-V on a cluster": 1.3}, {"member": "Si(100)-(2×1), with one H on each dimer atom; site 1; (*Si)₂(*SiH)Si", "note": "Its own record lists a doubt.", "r²SCAN+rVV10": 0.84, "HSE06-D3(BJ)": 1.14, "rev-vdW-DF2": 0.66, "RPBE": 1.15, "ωB97M-V on a cluster": 1.25}, {"member": "Si(110), with one H on each top Si atom; site 1; (*Si)(*SiH)₂Si", "note": "Its own record lists a doubt.", "r²SCAN+rVV10": 0.91, "HSE06-D3(BJ)": 1.22, "rev-vdW-DF2": 0.72, "RPBE": 1.13, "ωB97M-V on a cluster": 1.33}, {"member": "Si(111), with one H on each top Si atom; site 1; (*Si)₃Si", "note": "Its own record lists a doubt.", "r²SCAN+rVV10": 0.87, "HSE06-D3(BJ)": 1.18, "rev-vdW-DF2": 0.68, "RPBE": 1.09, "ωB97M-V on a cluster": 1.29}, {"member": "Si₀.₅Ge₀.₅(100)-(2×1), with one H on each dimer atom; site 1; (*Ge)₂(*SiH)Ge", "note": "Its own record lists a doubt.", "r²SCAN+rVV10": 0.96, "HSE06-D3(BJ)": 1.25, "rev-vdW-DF2": 0.83, "RPBE": 1.34, "ωB97M-V on a cluster": 1.43}], "agreement": {"margin": 0.03, "all methods but RPBE and ωB97M-V on a cluster": {"on_each_member's_sign": {"agree": 9, "disagree": 0}, "on_each_pair's_order": {"agree": 28, "disagree": 0, "too_close_to_tell": 8}}, "all methods": {"on_each_member's_sign": {"agree": 9, "disagree": 0}, "on_each_pair's_order": {"agree": 23, "disagree": 4, "too_close_to_tell": 9}}, "HSE06-D3(BJ) against r²SCAN+rVV10": {"on_each_member's_sign": {"agree": 9, "disagree": 0}, "on_each_pair's_order": {"agree": 29, "disagree": 0, "too_close_to_tell": 7}, "mean_difference": 0.287, "mean_absolute_difference_as_percent_of_the_mean_size": 31.3, "mean_absolute_difference_in_changes_between_members_as_percent_of_their_mean_size": 30.5}, "rev-vdW-DF2 against r²SCAN+rVV10": {"on_each_member's_sign": {"agree": 9, "disagree": 0}, "on_each_pair's_order": {"agree": 30, "disagree": 0, "too_close_to_tell": 6}, "mean_difference": -0.16, "mean_absolute_difference_as_percent_of_the_mean_size": 17.5, "mean_absolute_difference_in_changes_between_members_as_percent_of_their_mean_size": 35.3}, "RPBE against r²SCAN+rVV10": {"on_each_member's_sign": {"agree": 9, "disagree": 0}, "on_each_pair's_order": {"agree": 25, "disagree": 3, "too_close_to_tell": 8}, "mean_difference": 0.277, "mean_absolute_difference_as_percent_of_the_mean_size": 30.2, "mean_absolute_difference_in_changes_between_members_as_percent_of_their_mean_size": 85.3}, "ωB97M-V on a cluster against r²SCAN+rVV10": {"on_each_member's_sign": {"agree": 9, "disagree": 0}, "on_each_pair's_order": {"agree": 30, "disagree": 0, "too_close_to_tell": 6}, "mean_difference": 0.422, "mean_absolute_difference_as_percent_of_the_mean_size": 46.1, "mean_absolute_difference_in_changes_between_members_as_percent_of_their_mean_size": 60.5}}}, {"quantity": "the adsorption energy, in eV", "methods_and_checks": ["Plane-wave PAW DFT on slabs in VASP 6.6.1, with no zero-point terms. A learned potential proposed the structures, r²SCAN+rVV10 converged them, and any other method is a single point on those. For five abstractions of H from silanes and germane by H or Br atoms in the gas, whose measured activation energies are 0.03 to 0.22 eV, r²SCAN+rVV10 and HSE06-D3(BJ) gave no barrier, and CCSD(T) on r²SCAN+rVV10's paths was 67% too low, so all missed our mark. These checks, and any counts of repeated searches, are from calculations in our DFT code, another code. The quickest 26 of 28 steps that were searched afresh in both codes had the same sort of outcome, though in one a search found only a part of the path. Their r²SCAN+rVV10 barriers and other energies differed by a mean 0.018 eV (under 2%), and by at most 0.05 eV but for two reaction energies (0.13 and 0.28 eV), whose searches probably found different products. The other 2 weren't compared. RPBE has no dispersion term, so can put a state that dispersion binds, as it does a large adsorbed molecule, far too high. The methods' agreement is therefore also counted without it. A value “on a cluster” is a hybrid's on the slab, corrected to the named method on a cluster that is cut from it, and so isn't independent of that hybrid's."], "members": [{"member": "4H-SiC(0001), with one H on each top Si atom; site 1; (*C)₃Si", "note": "Its own record lists a doubt.", "r²SCAN+rVV10": -0.16, "CCSD(T) on a cluster": -0.15, "HSE06-D3(BJ)": -0.16, "rev-vdW-DF2": -0.14, "RPBE": 0.06, "ωB97M-V on a cluster": -0.14}, {"member": "Ge(100)-(2×1), with one H on each dimer atom; site 1; (*Ge)₂(*GeH)Ge", "note": "Its own record lists a doubt.", "r²SCAN+rVV10": -0.24, "HSE06-D3(BJ)": -0.23, "rev-vdW-DF2": -0.19, "RPBE": 0.17, "ωB97M-V on a cluster": -0.22}, {"member": "Ge(110), with one H on each top Ge atom; site 1; (*Ge)(*GeH)₂Ge", "note": "Its own record lists a doubt.", "r²SCAN+rVV10": -0.18, "HSE06-D3(BJ)": -0.17, "rev-vdW-DF2": -0.17, "RPBE": 0.07, "ωB97M-V on a cluster": -0.16}, {"member": "Ge(111), with one H on each top Ge atom; site 1; (*Ge)₃Ge", "note": "Its own record lists a doubt.", "r²SCAN+rVV10": -0.19, "HSE06-D3(BJ)": -0.18, "rev-vdW-DF2": -0.17, "RPBE": 0.08, "ωB97M-V on a cluster": -0.17}, {"member": "Si(100)-(2×1), with one Cl on each dimer atom; site 1; (*Si)₂(*SiCl)Si", "note": "Its value was withheld."}, {"member": "Si(100)-(2×1), with one H on each dimer atom; site 1; (*Si)₂(*SiH)Si", "note": "Its own record lists a doubt.", "r²SCAN+rVV10": -0.23, "CCSD(T) on a cluster": -0.2, "HSE06-D3(BJ)": -0.22, "rev-vdW-DF2": -0.21, "RPBE": 0.16, "ωB97M-V on a cluster": -0.2}, {"member": "Si(110), with one H on each top Si atom; site 1; (*Si)(*SiH)₂Si", "note": "Its own record lists a doubt.", "r²SCAN+rVV10": -0.2, "CCSD(T) on a cluster": -0.17, "HSE06-D3(BJ)": -0.19, "rev-vdW-DF2": -0.19, "RPBE": 0.08, "ωB97M-V on a cluster": -0.17}, {"member": "Si(111), with one H on each top Si atom; site 1; (*Si)₃Si", "note": "Its own record lists a doubt.", "r²SCAN+rVV10": -0.2, "CCSD(T) on a cluster": -0.17, "HSE06-D3(BJ)": -0.19, "rev-vdW-DF2": -0.19, "RPBE": 0.08, "ωB97M-V on a cluster": -0.17}, {"member": "Si₀.₅Ge₀.₅(100)-(2×1), with one H on each dimer atom; site 1; (*Ge)₂(*SiH)Ge", "note": "Its own record lists a doubt.", "r²SCAN+rVV10": -0.23, "HSE06-D3(BJ)": -0.21, "rev-vdW-DF2": -0.2, "RPBE": 0.18, "ωB97M-V on a cluster": -0.2}], "agreement": {"margin": 0.03, "all methods but CCSD(T) on a cluster and RPBE and ωB97M-V on a cluster": {"on_each_member's_sign": {"agree": 8, "disagree": 0}, "on_each_pair's_order": {"agree": 5, "disagree": 0, "too_close_to_tell": 23}}, "all methods": {"on_each_member's_sign": {"agree": 0, "disagree": 8}, "on_each_pair's_order": {"agree": 0, "disagree": 11, "too_close_to_tell": 17}}, "HSE06-D3(BJ) against r²SCAN+rVV10": {"on_each_member's_sign": {"agree": 8, "disagree": 0}, "on_each_pair's_order": {"agree": 10, "disagree": 0, "too_close_to_tell": 18}, "mean_difference": 0.01, "mean_absolute_difference_as_percent_of_the_mean_size": 4.9, "mean_absolute_difference_in_changes_between_members_as_percent_of_their_mean_size": 15.1}, "rev-vdW-DF2 against r²SCAN+rVV10": {"on_each_member's_sign": {"agree": 8, "disagree": 0}, "on_each_pair's_order": {"agree": 7, "disagree": 0, "too_close_to_tell": 21}, "mean_difference": 0.0212, "mean_absolute_difference_as_percent_of_the_mean_size": 10.4, "mean_absolute_difference_in_changes_between_members_as_percent_of_their_mean_size": 44.1}, "RPBE against r²SCAN+rVV10": {"on_each_member's_sign": {"agree": 0, "disagree": 8}, "on_each_pair's_order": {"agree": 0, "disagree": 11, "too_close_to_tell": 17}, "mean_difference": 0.314, "mean_absolute_difference_as_percent_of_the_mean_size": 154.0, "mean_absolute_difference_in_changes_between_members_as_percent_of_their_mean_size": 267.7}, "ωB97M-V on a cluster against r²SCAN+rVV10": {"on_each_member's_sign": {"agree": 8, "disagree": 0}, "on_each_pair's_order": {"agree": 9, "disagree": 0, "too_close_to_tell": 19}, "mean_difference": 0.025, "mean_absolute_difference_as_percent_of_the_mean_size": 12.3, "mean_absolute_difference_in_changes_between_members_as_percent_of_their_mean_size": 17.2}, "CCSD(T) on a cluster against r²SCAN+rVV10": {"on_each_member's_sign": {"agree": 4, "disagree": 0}, "on_each_pair's_order": {"agree": 1, "disagree": 0, "too_close_to_tell": 5}, "mean_difference": 0.025, "mean_absolute_difference_as_percent_of_the_mean_size": 12.7, "mean_absolute_difference_in_changes_between_members_as_percent_of_their_mean_size": 28.6}}}, {"quantity": "the reaction energy, in eV", "methods_and_checks": ["Plane-wave PAW DFT on slabs in VASP 6.6.1, with no zero-point terms. A learned potential proposed the structures, r²SCAN+rVV10 converged them, and any other method is a single point on those. For five abstractions of H from silanes and germane by H or Br atoms in the gas, whose measured activation energies are 0.03 to 0.22 eV, r²SCAN+rVV10 and HSE06-D3(BJ) gave no barrier, and CCSD(T) on r²SCAN+rVV10's paths was 67% too low, so all missed our mark. These checks, and any counts of repeated searches, are from calculations in our DFT code, another code. The quickest 26 of 28 steps that were searched afresh in both codes had the same sort of outcome, though in one a search found only a part of the path. Their r²SCAN+rVV10 barriers and other energies differed by a mean 0.018 eV (under 2%), and by at most 0.05 eV but for two reaction energies (0.13 and 0.28 eV), whose searches probably found different products. The other 2 weren't compared. RPBE has no dispersion term, so can put a state that dispersion binds, as it does a large adsorbed molecule, far too high. The methods' agreement is therefore also counted without it. A value “on a cluster” is a hybrid's on the slab, corrected to the named method on a cluster that is cut from it, and so isn't independent of that hybrid's."], "members": [{"member": "4H-SiC(0001), with one H on each top Si atom; site 1; (*C)₃Si", "note": "Its own record lists a doubt.", "r²SCAN+rVV10": -1.34, "CCSD(T) on a cluster": -1.52, "HSE06-D3(BJ)": -1.23, "rev-vdW-DF2": -1.22, "RPBE": -1.13, "ωB97M-V on a cluster": -1.47}, {"member": "Ge(100)-(2×1), with one H on each dimer atom; site 1; (*Ge)₂(*GeH)Ge", "note": "Its own record lists a doubt.", "r²SCAN+rVV10": 0.45, "HSE06-D3(BJ)": 0.57, "rev-vdW-DF2": 0.51, "RPBE": 0.46, "ωB97M-V on a cluster": 0.51}, {"member": "Ge(110), with one H on each top Ge atom; site 1; (*Ge)(*GeH)₂Ge", "note": "Its own record lists a doubt.", "r²SCAN+rVV10": 0.41, "HSE06-D3(BJ)": 0.54, "rev-vdW-DF2": 0.48, "RPBE": 0.46, "ωB97M-V on a cluster": 0.47}, {"member": "Ge(111), with one H on each top Ge atom; site 1; (*Ge)₃Ge", "note": "Its own record lists a doubt.", "r²SCAN+rVV10": 0.42, "HSE06-D3(BJ)": 0.54, "rev-vdW-DF2": 0.47, "RPBE": 0.44, "ωB97M-V on a cluster": 0.48}, {"member": "Si(100)-(2×1), with one Cl on each dimer atom; site 1; (*Si)₂(*SiCl)Si", "note": "Its own record lists a doubt.", "r²SCAN+rVV10": -0.46, "CCSD(T) on a cluster": -0.52, "HSE06-D3(BJ)": -0.28, "rev-vdW-DF2": -0.4, "RPBE": -0.4, "ωB97M-V on a cluster": -0.45}, {"member": "Si(100)-(2×1), with one H on each dimer atom; site 1; (*Si)₂(*SiH)Si", "note": "Its own record lists a doubt.", "r²SCAN+rVV10": -0.52, "CCSD(T) on a cluster": -0.59, "HSE06-D3(BJ)": -0.36, "rev-vdW-DF2": -0.47, "RPBE": -0.48, "ωB97M-V on a cluster": -0.53}, {"member": "Si(110), with one H on each top Si atom; site 1; (*Si)(*SiH)₂Si", "note": "Its own record lists a doubt.", "r²SCAN+rVV10": -0.51, "CCSD(T) on a cluster": -0.57, "HSE06-D3(BJ)": -0.34, "rev-vdW-DF2": -0.47, "RPBE": -0.45, "ωB97M-V on a cluster": -0.51}, {"member": "Si(111), with one H on each top Si atom; site 1; (*Si)₃Si", "note": "Its own record lists a doubt.", "r²SCAN+rVV10": -0.52, "CCSD(T) on a cluster": -0.58, "HSE06-D3(BJ)": -0.34, "rev-vdW-DF2": -0.48, "RPBE": -0.47, "ωB97M-V on a cluster": -0.52}, {"member": "Si₀.₅Ge₀.₅(100)-(2×1), with one H on each dimer atom; site 1; (*Ge)₂(*SiH)Ge", "note": "Its own record lists a doubt.", "r²SCAN+rVV10": 0.44, "HSE06-D3(BJ)": 0.57, "rev-vdW-DF2": 0.48, "RPBE": 0.44, "ωB97M-V on a cluster": 0.51}], "agreement": {"margin": 0.03, "all methods but CCSD(T) on a cluster and RPBE and ωB97M-V on a cluster": {"on_each_member's_sign": {"agree": 9, "disagree": 0}, "on_each_pair's_order": {"agree": 27, "disagree": 0, "too_close_to_tell": 9}}, "all methods": {"on_each_member's_sign": {"agree": 9, "disagree": 0}, "on_each_pair's_order": {"agree": 27, "disagree": 0, "too_close_to_tell": 9}}, "HSE06-D3(BJ) against r²SCAN+rVV10": {"on_each_member's_sign": {"agree": 9, "disagree": 0}, "on_each_pair's_order": {"agree": 27, "disagree": 0, "too_close_to_tell": 9}, "mean_difference": 0.144, "mean_absolute_difference_as_percent_of_the_mean_size": 25.6, "mean_absolute_difference_in_changes_between_members_as_percent_of_their_mean_size": 4.6}, "rev-vdW-DF2 against r²SCAN+rVV10": {"on_each_member's_sign": {"agree": 9, "disagree": 0}, "on_each_pair's_order": {"agree": 27, "disagree": 0, "too_close_to_tell": 9}, "mean_difference": 0.0589, "mean_absolute_difference_as_percent_of_the_mean_size": 10.5, "mean_absolute_difference_in_changes_between_members_as_percent_of_their_mean_size": 3.6}, "RPBE against r²SCAN+rVV10": {"on_each_member's_sign": {"agree": 9, "disagree": 0}, "on_each_pair's_order": {"agree": 27, "disagree": 0, "too_close_to_tell": 9}, "mean_difference": 0.0556, "mean_absolute_difference_as_percent_of_the_mean_size": 9.9, "mean_absolute_difference_in_changes_between_members_as_percent_of_their_mean_size": 8.4}, "ωB97M-V on a cluster against r²SCAN+rVV10": {"on_each_member's_sign": {"agree": 9, "disagree": 0}, "on_each_pair's_order": {"agree": 28, "disagree": 0, "too_close_to_tell": 8}, "mean_difference": 0.0133, "mean_absolute_difference_as_percent_of_the_mean_size": 7.9, "mean_absolute_difference_in_changes_between_members_as_percent_of_their_mean_size": 9.3}, "CCSD(T) on a cluster against r²SCAN+rVV10": {"on_each_member's_sign": {"agree": 5, "disagree": 0}, "on_each_pair's_order": {"agree": 7, "disagree": 0, "too_close_to_tell": 3}, "mean_difference": -0.086, "mean_absolute_difference_as_percent_of_the_mean_size": 12.8, "mean_absolute_difference_in_changes_between_members_as_percent_of_their_mean_size": 14.1}}}]}